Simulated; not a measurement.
{"formula": "RbCaGaF6", "space_group": "Imma", "property": "spin–orbit splittings at the band edges", "method": {"name": "r²SCAN with spin–orbit coupling", "program": "dft", "known_error": "In our tests on 11 semiconductors with no atom heavier than tellurium, r²SCAN's split-off energies were typically 5% under the measured ones (in Carrier and Wei, arXiv:cond-mat/0403409), while its gaps are usually too narrow, and its spin splittings have had only one test against measurement (Sakano et al., arXiv:1205.3005)."}, "notes": ["The bands, and so the gap, were made self-consistent with spin–orbit coupling, with no atom moved.", "The crystal has an inversion, which with time reversal keeps every level twofold, so no band's spins are split.", "Coordinates of k are in the reciprocal axes of the conventional cell.", "The remaining notes are on the crystal's structure and ground state.", "The gap of a halide in r²SCAN is typically 25 to 35% too narrow, by our tests."], "structure": {"cell": {"a": 7.373, "b": 7.576, "c": 9.97}, "sites": [["Rb", "4e", 0, 0.25, 0.5989], ["Ca", "4a", 0, 0, 0], ["Ga", "4c", 0.25, 0.25, 0.25], ["F", "4e", 0, 0.25, 0.197], ["F", "4e", 0, 0.25, 0.8891], ["F", "16j", 0.2261, 0.0758, 0.3813]], "relaxed_in": "r²SCAN", "starting_structure": "a calculated one from the Alexandria database"}, "values": {"r²SCAN_gap_without_the_coupling_eV": 6.91, "r²SCAN_gap_with_the_coupling_eV": 6.91, "valence_top_at": "near k = (0.56, 0, 0)", "conduction_bottom_at": "Γ", "valence_spin_splitting_meV": 0, "valence_spin_splitting_coefficient_α_eV_Å": 0, "conduction_spin_splitting_meV": 0, "conduction_spin_splitting_coefficient_α_eV_Å": 0}, "ground_state": {"method": "r²SCAN", "program": "dft", "energy_above_hull_meV_per_atom": 28, "magnetic_order": "none"}, "notes_on_the_results": {"notes": ["Without the coupling, neither edge is a threefold level that lies clear of the other bands, so no split-off energy is given."]}, "run_times": {"this_property": ["r²SCAN+SOC single point with band energies (18 atoms, 45 k-points, with a search for the band edges over many further k-points): 54 s on 16 vCPUs (Intel Xeon)."]}}